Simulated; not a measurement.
{"material": "amorphous SrO on Ge", "family": "amorphous insulators on silicon, germanium and other cubic channels", "design": {"channel": "Ge", "host": "Sr", "guest": null, "share": 0.2, "nitrogen": 0}, "what": "one periodic stack of amorphous SrO and Ge(001), with two interfaces", "formula": "Sr61Ge88O77", "method": "A stack is periodic, with two abrupt interfaces on Ge(001), and has no native oxide, interlayer, hydrogen or fixed charge. The insulator has just enough extra anions to take the electrons of the faces' cut bonds. The insulator was melted and quenched between the faces by the learned potential PET-MAD, with every mass set to 25 u, under restraints that keep the channel whole, its back bonds free of anions, the anions apart and the film unpolarised. Then r²SCAN relaxed it for up to about eight steps at one k-point, with the channel's inner planes held, and lined up the two sides by the potentials at their atoms. The insulator's edges are medians over 6 cells of the glass alone, which PET-MAD quenched and r²SCAN relaxed. They are from PBE0 with 1/ε∞ of exact exchange, in one snapshot of PET-MAD's zero-point and 300 K vibrations. The channel's edges are HSE06's at r²SCAN's lattice, with the valence edge raised as spin–orbit coupling raises r²SCAN's. The code is our DFT code, but for the channel's lattice and spin–orbit shift and the glass's ε∞, which are VASP's.", "check_against_measurements": {"summary": "This method failed its check, against internal photoemission from one group on 12 channels and photoemission from seven groups on silicon. Between channels, a change in the insulator's conduction edge over the channel's valence edge was 0.68 eV off (root mean square), where 0.5 was allowed and predicting no change gives 0.70. A change of insulator was 0.69 eV off for electrons, against 0.64, and 0.87 for holes, against 0.92. Without silica, both were about twice as far off as predicting no change. Against internal photoemission, the conduction edges of insulators other than silica lay 0.5 eV too low on silicon, on average, and 0.5 eV too high on germanium. Barriers for holes were 0.7 eV too high on average, and Al₂O₃'s and HfO₂'s on silicon 0.9 to 2.3 eV too high. Nine of the alloy channels weren't compared, SiGe among them. The channel's gap, which the barrier for electrons subtracts, is unchecked, as are the density, the permittivity and the bonds.", "properties": {}}, "caveats": ["The potential feels no long-range field, and it sets where the ions near the interface end up, and so the interface's dipole. Melting eight pairs again in r²SCAN moved their mean barriers by up to 0.7 eV, and the standard errors leave that out.", "A stack has a gap if r²SCAN gives it over 0.3 eV at its one k-point. The others are averaged in, and the mean is unsound if they are the majority.", "By our own rule, a cell is partly crystallised if its cations' strongest Bragg peak is over half a perfect crystal's. Glassy ones have 0.15 to 0.4 of it, and some lie between.", "The hybrid's gaps of these glasses can miss those of real films by about 2 eV either way. Silica's is 9.9 eV against a measured 8.9 (Afanas'ev and Stesmans, 2000)."], "this_stack": {"electron_barrier_ev": 1.46, "hole_barrier_ev": 2.047, "r2scan_gap_at_one_k_point_ev": 0.983}, "mean_of_all_stacks": {"electron_barrier_ev": 1.593, "hole_barrier_ev": 1.914, "percent_with_a_gap": 100.0}, "partly_crystallised": false, "strongest_bragg_peak_of_the_cations": 0.343, "mean_atom_of_the_channel_faces": {"bonds_to_insulator_anions": 2.0, "bonds_to_insulator_cations": 0.0, "bonds_along_the_face": 0.0, "share_with_under_four_bonds": 0.0}, "largest_force_left_ev_angstrom": 0.064, "quench_ps": 13.8, "structure_from_learned_potential": {"lattice_angstrom": [[11.361, 0.0, 0.0], [0.0, 11.361, 0.0], [0.0, 0.0, 37.701]], "sites_fractional": [["Ge", 0.0204, 0.0192, 0.379], ["Ge", 0.2359, 0.2375, 0.3809], ["Ge", 0.9815, 0.4888, 0.3758], ["Ge", 0.2666, 0.7624, 0.3745], ["Ge", 0.4817, 0.9776, 0.3802], ["Ge", 0.7619, 0.2835, 0.3751], ["Ge", 0.5139, 0.5177, 0.3741], ["Ge", 0.729, 0.7242, 0.3776], ["Ge", 0.1262, 0.375, 0.3412], ["Ge", 0.3764, 0.1251, 0.3423], ["Ge", 0.1232, 0.8772, 0.3398], ["Ge", 0.3763, 0.6274, 0.337], ["Ge", 0.6247, 0.3826, 0.3362], ["Ge", 0.8734, 0.1283, 0.3421], ["Ge", 0.6233, 0.8728, 0.3415], ["Ge", 0.8695, 0.6236, 0.3382], ["Ge", 0.0004, 0.2497, 0.3028], ["Ge", 0.2512, 0.0026, 0.3025], ["Ge", 0.9988, 0.7503, 0.3024], ["Ge", 0.2491, 0.4982, 0.3023], ["Ge", 0.4985, 0.2481, 0.3026], ["Ge", 0.7502, 0.9997, 0.3039], ["Ge", 0.5023, 0.7529, 0.3011], ["Ge", 0.7512, 0.5017, 0.2995], ["Ge", 0.125, 0.125, 0.2637], ["Ge", 0.375, 0.375, 0.2637], ["Ge", 0.125, 0.625, 0.2637], ["Ge", 0.375, 0.875, 0.2637], ["Ge", 0.625, 0.125, 0.2637], ["Ge", 0.875, 0.375, 0.2637], ["Ge", 0.625, 0.625, 0.2637], ["Ge", 0.875, 0.875, 0.2637], ["Ge", 0.0, 0.0, 0.226], ["Ge", 0.25, 0.25, 0.226], ["Ge", 0.0, 0.5, 0.226], ["Ge", 0.25, 0.75, 0.226], ["Ge", 0.5, 0.0, 0.226], ["Ge", 0.75, 0.25, 0.226], ["Ge", 0.5, 0.5, 0.226], ["Ge", 0.75, 0.75, 0.226], ["Ge", 0.125, 0.375, 0.1883], ["Ge", 0.375, 0.125, 0.1883], ["Ge", 0.125, 0.875, 0.1883], ["Ge", 0.375, 0.625, 0.1883], ["Ge", 0.625, 0.375, 0.1883], ["Ge", 0.875, 0.125, 0.1883], ["Ge", 0.625, 0.875, 0.1883], ["Ge", 0.875, 0.625, 0.1883], ["Ge", 0.0, 0.25, 0.1507], ["Ge", 0.25, 0.0, 0.1507], ["Ge", 0.0, 0.75, 0.1507], ["Ge", 0.25, 0.5, 0.1507], ["Ge", 0.5, 0.25, 0.1507], ["Ge", 0.75, 0.0, 0.1507], ["Ge", 0.5, 0.75, 0.1507], ["Ge", 0.75, 0.5, 0.1507], ["Ge", 0.125, 0.125, 0.113], ["Ge", 0.375, 0.375, 0.113], ["Ge", 0.125, 0.625, 0.113], ["Ge", 0.375, 0.875, 0.113], ["Ge", 0.625, 0.125, 0.113], ["Ge", 0.875, 0.375, 0.113], ["Ge", 0.625, 0.625, 0.113], ["Ge", 0.875, 0.875, 0.113], ["Ge", 0.9959, 0.0053, 0.0766], ["Ge", 0.2511, 0.2506, 0.0751], ["Ge", 0.0023, 0.5007, 0.0737], ["Ge", 0.2523, 0.7504, 0.0737], ["Ge", 0.5013, 0.9992, 0.0735], ["Ge", 0.7496, 0.2511, 0.0735], ["Ge", 0.5012, 0.5006, 0.0727], ["Ge", 0.7504, 0.7505, 0.0756], ["Ge", 0.1321, 0.3776, 0.0362], ["Ge", 0.3728, 0.1248, 0.0366], ["Ge", 0.1279, 0.8895, 0.0409], ["Ge", 0.3766, 0.6284, 0.0335], ["Ge", 0.63, 0.3748, 0.0337], ["Ge", 0.8725, 0.1221, 0.0366], ["Ge", 0.633, 0.8755, 0.0363], ["Ge", 0.8792, 0.6336, 0.0375], ["Ge", 0.0185, 0.2322, 0.0025], ["Ge", 0.2297, 0.0196, 0.9983], ["Ge", 0.993, 0.7837, 0.0043], ["Ge", 0.27, 0.4849, 0.9949], ["Ge", 0.4825, 0.2601, 0.9986], ["Ge", 0.7709, 0.9805, 0.9962], ["Ge", 0.5276, 0.7377, 0.9975], ["Ge", 0.7458, 0.5238, 0.9983], ["Sr", 0.1602, 0.1756, 0.7498], ["Sr", 0.956, 0.4099, 0.6922], ["O", 0.7049, 0.0129, 0.9556], ["Sr", 0.7014, 0.6716, 0.9204], ["Sr", 0.8263, 0.195, 0.6159], ["O", 0.2333, 0.5231, 0.9512], ["O", 0.0183, 0.2212, 0.5916], ["O", 0.2819, 0.3027, 0.8844], ["O", 0.1326, 0.3859, 0.7269], ["Sr", 0.4721, 0.048, 0.7617], ["O", 0.3859, 0.3801, 0.9846], ["Sr", 0.6194, 0.6319, 0.5393], ["O", 0.4893, 0.5665, 0.5834], ["O", 0.8245, 0.5391, 0.721], ["O", 0.9927, 0.4134, 0.8921], ["Sr", 0.613, 0.524, 0.7056], ["Sr", 0.2482, 0.5062, 0.8633], ["O", 0.8752, 0.2204, 0.4929], ["Sr", 0.9356, 0.7059, 0.8525], ["Sr", 0.9109, 0.0408, 0.6995], ["Sr", 0.7648, 0.7782, 0.4768], ["Sr", 0.9599, 0.6254, 0.532], ["O", 0.7161, 0.9921, 0.852], ["O", 0.8072, 0.7716, 0.4142], ["O", 0.015, 0.0668, 0.8951], ["O", 0.8893, 0.7635, 0.9119], ["O", 0.1936, 0.0612, 0.8076], ["O", 0.1372, 0.0034, 0.7091], ["Sr", 0.4733, 0.3676, 0.6075], ["Sr", 0.869, 0.6972, 0.6839], ["Sr", 0.0475, 0.2864, 0.5286], ["Sr", 0.2975, 0.5362, 0.5449], ["O", 0.9613, 0.5484, 0.6421], ["Sr", 0.8121, 0.3354, 0.9211], ["Sr", 0.4459, 0.3773, 0.9192], ["Sr", 0.9805, 0.3843, 0.8322], ["O", 0.421, 0.6272, 0.7104], ["Sr", 0.1679, 0.8578, 0.5248], ["Sr", 0.583, 0.5078, 0.845], ["O", 0.5621, 0.7542, 0.4866], ["Sr", 0.4331, 0.3536, 0.7749], ["O", 0.5794, 0.8375, 0.7801], ["O", 0.8547, 0.8335, 0.734], ["O", 0.9911, 0.9793, 0.4233], ["Sr", 0.3329, 0.1314, 0.8498], ["O", 0.6737, 0.092, 0.7439], ["Sr", 0.2151, 0.8507, 0.8323], ["O", 0.6722, 0.6898, 0.6606], ["Sr", 0.1385, 0.3777, 0.6168], ["O", 0.2681, 0.2678, 0.4259], ["O", 0.1451, 0.68, 0.5599], ["Sr", 0.301, 0.8134, 0.7071], ["O", 0.2167, 0.7006, 0.4144], ["O", 0.2364, 0.3415, 0.561], ["O", 0.7441, 0.9897, 0.6601], ["O", 0.7378, 0.9786, 0.4888], ["Sr", 0.4357, 0.6617, 0.6403], ["O", 0.2768, 0.5212, 0.6357], ["O", 0.8802, 0.3759, 0.3909], ["Sr", 0.8282, 0.9658, 0.9048], ["O", 0.6986, 0.2562, 0.4163], ["Sr", 0.0872, 0.883, 0.924], ["O", 0.9844, 0.801, 0.4957], ["Sr", 0.64, 0.8668, 0.7055], ["Sr", 0.3015, 0.0662, 0.6737], ["Sr", 0.6947, 0.2241, 0.5326], ["O", 0.7841, 0.6998, 0.5722], ["O", 0.949, 0.0952, 0.7622], ["O", 0.9692, 0.5623, 0.8035], ["Sr", 0.5262, 0.9863, 0.4879], ["O", 0.4568, 0.9595, 0.7023], ["Sr", 0.7547, 0.5379, 0.6143], ["O", 0.3668, 0.2111, 0.7282], ["O", 0.982, 0.8753, 0.8196], ["O", 0.8333, 0.239, 0.6874], ["O", 0.708, 0.671, 0.8529], ["O", 0.5079, 0.2018, 0.9566], ["Sr", 0.2132, 0.4843, 0.4479], ["O", 0.1384, 0.117, 0.3908], ["Sr", 0.3247, 0.3892, 0.6877], ["O", 0.8057, 0.5129, 0.9549], ["O", 0.4557, 0.4513, 0.4117], ["Sr", 0.7213, 0.8823, 0.6062], ["Sr", 0.3808, 0.7613, 0.4549], ["Sr", 0.4799, 0.9973, 0.9367], ["Sr", 0.6581, 0.1941, 0.8454], ["Sr", 0.7751, 0.9526, 0.7852], ["O", 0.8378, 0.2497, 0.8197], ["O", 0.6301, 0.6235, 0.9844], ["O", 0.4843, 0.1963, 0.8113], ["O", 0.3763, 0.8636, 0.3926], ["O", 0.0557, 0.4662, 0.4945], ["O", 0.5072, 0.7898, 0.9538], ["Sr", 0.4364, 0.6653, 0.7725], ["Sr", 0.9029, 0.0106, 0.5267], ["O", 0.897, 0.8913, 0.9823], ["O", 0.5259, 0.0313, 0.4212], ["O", 0.7524, 0.5528, 0.4915], ["O", 0.1567, 0.7147, 0.8828], ["O", 0.0179, 0.5413, 0.4177], ["Sr", 0.8807, 0.4182, 0.4608], ["Sr", 0.5737, 0.8435, 0.8447], ["Sr", 0.9897, 0.0798, 0.8302], ["O", 0.3632, 0.5676, 0.4842], ["O", 0.1175, 0.0714, 0.5228], ["O", 0.0857, 0.7345, 0.9708], ["Sr", 0.0159, 0.7592, 0.433], ["Sr", 0.806, 0.2487, 0.7569], ["Sr", 0.6206, 0.1702, 0.6859], ["O", 0.6945, 0.344, 0.5887], ["O", 0.5938, 0.5074, 0.7755], ["Sr", 0.3301, 0.711, 0.9233], ["O", 0.4339, 0.5732, 0.8872], ["O", 0.3046, 0.9258, 0.4817], ["O", 0.5353, 0.1956, 0.4931], ["Sr", 0.7838, 0.6271, 0.777], ["O", 0.2786, 0.8145, 0.6447], ["O", 0.1289, 0.1332, 0.9821], ["Sr", 0.8051, 0.095, 0.4446], ["Sr", 0.5634, 0.549, 0.4607], ["Sr", 0.1456, 0.5589, 0.7668], ["O", 0.6357, 0.3572, 0.8869], ["Sr", 0.1815, 0.0756, 0.4602], ["Sr", 0.2153, 0.1457, 0.579], ["Sr", 0.0179, 0.5724, 0.9356], ["O", 0.2756, 0.9566, 0.9581], ["Sr", 0.1388, 0.6777, 0.6225], ["O", 0.5374, 0.3718, 0.6692], ["O", 0.6177, 0.6216, 0.3956], ["Sr", 0.0553, 0.8925, 0.7599], ["Sr", 0.4923, 0.2442, 0.435], ["O", 0.3951, 0.9306, 0.8742], ["O", 0.2914, 0.2335, 0.6354], ["Sr", 0.1133, 0.2403, 0.9191], ["O", 0.231, 0.7634, 0.7702], ["O", 0.9641, 0.2968, 0.9643], ["O", 0.7644, 0.053, 0.5725], ["O", 0.3091, 0.5012, 0.8026]]}, "structure_after_r2scan": {"lattice_angstrom": [[11.361, 0.0, 0.0], [0.0, 11.361, 0.0], [0.0, 0.0, 37.701]], "sites_fractional": [["Ge", 0.0157, 0.017, 0.3783], ["Ge", 0.2308, 0.2324, 0.3804], ["Ge", 0.9768, 0.4866, 0.3754], ["Ge", 0.2632, 0.7619, 0.3735], ["Ge", 0.479, 0.973, 0.3793], ["Ge", 0.7587, 0.2804, 0.3749], ["Ge", 0.5124, 0.5148, 0.3727], ["Ge", 0.7253, 0.7218, 0.3772], ["Ge", 0.1248, 0.3752, 0.3416], ["Ge", 0.3745, 0.1233, 0.3424], ["Ge", 0.1204, 0.8767, 0.3392], ["Ge", 0.3747, 0.6269, 0.3367], ["Ge", 0.6244, 0.3807, 0.3356], ["Ge", 0.8697, 0.1262, 0.3418], ["Ge", 0.6213, 0.8701, 0.3411], ["Ge", 0.867, 0.6226, 0.3381], ["Ge", 0.9991, 0.249, 0.3028], ["Ge", 0.2498, 0.0017, 0.3021], ["Ge", 0.9975, 0.7488, 0.3018], ["Ge", 0.2483, 0.4972, 0.3017], ["Ge", 0.4972, 0.2465, 0.302], ["Ge", 0.7483, 0.9976, 0.3031], ["Ge", 0.501, 0.7513, 0.3005], ["Ge", 0.7505, 0.5006, 0.2989], ["Ge", 0.125, 0.125, 0.2637], ["Ge", 0.375, 0.375, 0.2637], ["Ge", 0.125, 0.625, 0.2637], ["Ge", 0.375, 0.875, 0.2637], ["Ge", 0.625, 0.125, 0.2637], ["Ge", 0.875, 0.375, 0.2637], ["Ge", 0.625, 0.625, 0.2637], ["Ge", 0.875, 0.875, 0.2637], ["Ge", 0.0, 0.0, 0.226], ["Ge", 0.25, 0.25, 0.226], ["Ge", 0.0, 0.5, 0.226], ["Ge", 0.25, 0.75, 0.226], ["Ge", 0.5, 0.0, 0.226], ["Ge", 0.75, 0.25, 0.226], ["Ge", 0.5, 0.5, 0.226], ["Ge", 0.75, 0.75, 0.226], ["Ge", 0.125, 0.375, 0.1883], ["Ge", 0.375, 0.125, 0.1883], ["Ge", 0.125, 0.875, 0.1883], ["Ge", 0.375, 0.625, 0.1883], ["Ge", 0.625, 0.375, 0.1883], ["Ge", 0.875, 0.125, 0.1883], ["Ge", 0.625, 0.875, 0.1883], ["Ge", 0.875, 0.625, 0.1883], ["Ge", 0.0, 0.25, 0.1507], ["Ge", 0.25, 0.0, 0.1507], ["Ge", 0.0, 0.75, 0.1507], ["Ge", 0.25, 0.5, 0.1507], ["Ge", 0.5, 0.25, 0.1507], ["Ge", 0.75, 0.0, 0.1507], ["Ge", 0.5, 0.75, 0.1507], ["Ge", 0.75, 0.5, 0.1507], ["Ge", 0.125, 0.125, 0.113], ["Ge", 0.375, 0.375, 0.113], ["Ge", 0.125, 0.625, 0.113], ["Ge", 0.375, 0.875, 0.113], ["Ge", 0.625, 0.125, 0.113], ["Ge", 0.875, 0.375, 0.113], ["Ge", 0.625, 0.625, 0.113], ["Ge", 0.875, 0.875, 0.113], ["Ge", 0.9951, 0.0045, 0.077], ["Ge", 0.2489, 0.2519, 0.0752], ["Ge", 0.0038, 0.4985, 0.0746], ["Ge", 0.2516, 0.7498, 0.0745], ["Ge", 0.4999, 0.0, 0.0746], ["Ge", 0.7494, 0.2495, 0.074], ["Ge", 0.5012, 0.4994, 0.0731], ["Ge", 0.7511, 0.749, 0.0764], ["Ge", 0.1274, 0.3749, 0.0352], ["Ge", 0.3713, 0.1249, 0.0377], ["Ge", 0.1265, 0.8871, 0.0417], ["Ge", 0.3712, 0.6231, 0.0344], ["Ge", 0.6304, 0.3736, 0.034], ["Ge", 0.8675, 0.1166, 0.0366], ["Ge", 0.6273, 0.8718, 0.0383], ["Ge", 0.8819, 0.6308, 0.039], ["Ge", 0.0103, 0.2278, 0.0027], ["Ge", 0.226, 0.0202, 1.0], ["Ge", 0.9948, 0.7778, 0.0051], ["Ge", 0.2698, 0.4803, 0.9944], ["Ge", 0.4822, 0.2595, 0.9998], ["Ge", 0.7649, 0.9679, 0.9971], ["Ge", 0.5223, 0.7313, 0.0005], ["Ge", 0.7482, 0.5249, 0.9999], ["Sr", 0.1498, 0.1401, 0.7477], ["Sr", 0.9396, 0.3816, 0.6878], ["O", 0.6999, 0.9826, 0.9553], ["Sr", 0.7162, 0.7014, 0.9285], ["Sr", 0.8081, 0.1802, 0.6146], ["O", 0.2321, 0.5195, 0.9512], ["O", 0.9992, 0.2167, 0.5903], ["O", 0.2786, 0.2817, 0.8854], ["O", 0.1024, 0.3477, 0.7264], ["Sr", 0.4547, 0.0305, 0.7639], ["O", 0.3857, 0.3764, 0.9842], ["Sr", 0.6021, 0.6149, 0.5382], ["O", 0.4676, 0.5471, 0.5817], ["O", 0.8091, 0.5076, 0.7175], ["O", 0.9953, 0.4085, 0.8916], ["Sr", 0.5975, 0.4942, 0.7044], ["Sr", 0.2374, 0.4856, 0.864], ["O", 0.8638, 0.2059, 0.4917], ["Sr", 0.9191, 0.6923, 0.8527], ["Sr", 0.8948, 0.0133, 0.696], ["Sr", 0.7542, 0.764, 0.477], ["Sr", 0.9496, 0.6125, 0.5309], ["O", 0.7269, 0.9833, 0.8508], ["O", 0.7992, 0.7711, 0.4144], ["O", 0.028, 0.0551, 0.8921], ["O", 0.9056, 0.7726, 0.9116], ["O", 0.189, 0.0309, 0.8062], ["O", 0.1232, 0.9667, 0.7057], ["Sr", 0.46, 0.3486, 0.6072], ["Sr", 0.8469, 0.6747, 0.6805], ["Sr", 0.0335, 0.2751, 0.5275], ["Sr", 0.2846, 0.5204, 0.5421], ["O", 0.9517, 0.5314, 0.6396], ["Sr", 0.8104, 0.3476, 0.9209], ["Sr", 0.4457, 0.3593, 0.9175], ["Sr", 0.9836, 0.3691, 0.8311], ["O", 0.4523, 0.6545, 0.7112], ["Sr", 0.1571, 0.8447, 0.5244], ["Sr", 0.5919, 0.5066, 0.8485], ["O", 0.5505, 0.7407, 0.4863], ["Sr", 0.4199, 0.3292, 0.7826], ["O", 0.5514, 0.8265, 0.7845], ["O", 0.8258, 0.79, 0.7355], ["O", 0.9837, 0.9751, 0.4222], ["Sr", 0.3172, 0.099, 0.8534], ["O", 0.6569, 0.0837, 0.7472], ["Sr", 0.1943, 0.8202, 0.8264], ["O", 0.6566, 0.6476, 0.6562], ["Sr", 0.1243, 0.3697, 0.6158], ["O", 0.2628, 0.2626, 0.4254], ["O", 0.1342, 0.6651, 0.5603], ["Sr", 0.2919, 0.7962, 0.7083], ["O", 0.2093, 0.6964, 0.4123], ["O", 0.2233, 0.3295, 0.5613], ["O", 0.7357, 0.9361, 0.6609], ["O", 0.7253, 0.9654, 0.4878], ["Sr", 0.4266, 0.6396, 0.6401], ["O", 0.2618, 0.5049, 0.6423], ["O", 0.8788, 0.3707, 0.3899], ["Sr", 0.8363, 0.9709, 0.9046], ["O", 0.6965, 0.2559, 0.4166], ["Sr", 0.1019, 0.8743, 0.9212], ["O", 0.974, 0.7902, 0.4951], ["Sr", 0.6073, 0.8232, 0.7038], ["Sr", 0.2799, 0.0154, 0.6645], ["Sr", 0.6819, 0.2091, 0.5308], ["O", 0.7702, 0.6813, 0.5694], ["O", 0.9332, 0.0558, 0.7596], ["O", 0.9515, 0.5461, 0.8029], ["Sr", 0.5153, 0.9747, 0.4861], ["O", 0.4452, 0.9565, 0.7004], ["Sr", 0.7467, 0.5169, 0.6108], ["O", 0.354, 0.2017, 0.7356], ["O", 0.9821, 0.8479, 0.8174], ["O", 0.818, 0.2068, 0.684], ["O", 0.6993, 0.6755, 0.8644], ["O", 0.5138, 0.1957, 0.9591], ["Sr", 0.2009, 0.4735, 0.4462], ["O", 0.133, 0.1135, 0.3908], ["Sr", 0.3047, 0.3376, 0.6875], ["O", 0.8097, 0.5217, 0.9566], ["O", 0.4523, 0.4442, 0.4093], ["Sr", 0.7112, 0.8597, 0.6035], ["Sr", 0.3703, 0.7494, 0.4539], ["Sr", 0.4757, 0.989, 0.9402], ["Sr", 0.6595, 0.1826, 0.8427], ["Sr", 0.7537, 0.9326, 0.7823], ["O", 0.8453, 0.2331, 0.8169], ["O", 0.6305, 0.6232, 0.9878], ["O", 0.4716, 0.1613, 0.8167], ["O", 0.3727, 0.8615, 0.3926], ["O", 0.0457, 0.4539, 0.4937], ["O", 0.4993, 0.7821, 0.9571], ["Sr", 0.4274, 0.6468, 0.7741], ["Sr", 0.8903, 0.9999, 0.5246], ["O", 0.8875, 0.8752, 0.9848], ["O", 0.5298, 0.0251, 0.42], ["O", 0.7401, 0.5374, 0.4909], ["O", 0.1549, 0.6958, 0.8825], ["O", 0.0082, 0.539, 0.4177], ["Sr", 0.8694, 0.4046, 0.4594], ["Sr", 0.5704, 0.8419, 0.8482], ["Sr", 0.9811, 0.0541, 0.8269], ["O", 0.3526, 0.5553, 0.482], ["O", 0.1047, 0.0581, 0.5222], ["O", 0.0863, 0.7334, 0.9711], ["Sr", 0.0087, 0.7561, 0.4318], ["Sr", 0.8082, 0.2257, 0.7544], ["Sr", 0.594, 0.1387, 0.6885], ["O", 0.673, 0.3243, 0.5876], ["O", 0.5792, 0.4912, 0.7791], ["Sr", 0.3427, 0.7041, 0.9174], ["O", 0.425, 0.5496, 0.8841], ["O", 0.2934, 0.9138, 0.4811], ["O", 0.5241, 0.1837, 0.4911], ["Sr", 0.7763, 0.6022, 0.7717], ["O", 0.2759, 0.8031, 0.6436], ["O", 0.1238, 0.1309, 0.9839], ["Sr", 0.7886, 0.0795, 0.442], ["Sr", 0.5538, 0.5373, 0.4591], ["Sr", 0.124, 0.5287, 0.7639], ["O", 0.6361, 0.341, 0.8857], ["Sr", 0.1722, 0.0665, 0.46], ["Sr", 0.1942, 0.1345, 0.5782], ["Sr", 0.0277, 0.5793, 0.932], ["O", 0.2727, 0.9597, 0.9601], ["Sr", 0.1319, 0.6638, 0.6232], ["O", 0.5143, 0.3403, 0.6697], ["O", 0.6152, 0.6179, 0.3948], ["Sr", 0.0285, 0.8557, 0.7559], ["Sr", 0.4856, 0.2364, 0.4331], ["O", 0.3943, 0.9059, 0.8826], ["O", 0.2687, 0.206, 0.6354], ["Sr", 0.1073, 0.2311, 0.9193], ["O", 0.2108, 0.7309, 0.7657], ["O", 0.9486, 0.277, 0.9635], ["O", 0.7518, 0.0352, 0.5717], ["O", 0.2781, 0.475, 0.802]]}, "definitions": "The barrier for holes is the channel's valence edge less the insulator's, and that for electrons is the insulator's conduction edge less the channel's. By our own rule, the glass's valence edge passes over one filled level for every 20 anions, which in oxides usually puts it 0.2 to 0.7 eV under the highest, and with nitrogen can put it further. Its conduction edge passes over up to as many empty levels that are spread over fewer than ten atoms.", "run_times": ["r²SCAN and HSE06 on the channel's crystal in our DFT code (8 atoms): 44 s on 16 vCPUs (Intel Xeon).", "melt, quench and vibrations of the glass with PET-MAD, 6 runs (100 atoms): 852 to 1,405 s each on 4 vCPUs (AMD EPYC, Intel Xeon).", "r²SCAN relaxation of the glass in our DFT code, 6 runs (100 atoms): 129 to 1,080 s each on 16 vCPUs (AMD EPYC, Intel Xeon).", "levels of the glass in our DFT code, once with HSE06 and twice with dielectric-dependent PBE0, 6 runs (100 atoms): 289 to 394 s each on 16 vCPUs (AMD EPYC, Intel Xeon).", "melt and quench of the insulator on the channel with PET-MAD, 10 runs (226 atoms): 949 to 1,374 s each on 16 vCPUs (AMD EPYC).", "r²SCAN relaxation of the stack in our DFT code, 10 runs (226 atoms): 294 to 856 s each on 16 vCPUs (AMD EPYC, Intel Xeon)."]}